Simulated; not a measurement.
{"formula": "UOIBr", "space_group": "Pc", "property": "refractive index and optical absorption", "method": {"name": "r²SCAN+rVV10 by independent particles, moved to HSE06's gap, without excitons, local fields, phonons or spin–orbit coupling", "program": "dft", "known_error": "We have no test on magnets, and in our tests on 54 other crystals with direct gaps over 1.2 eV, it missed the refractive index measured below the gap by 3% on average."}, "notes": ["Spin–orbit coupling, which is left out, splits a partly filled f shell, and may change the gap and this spectrum markedly.", "The onsets share the error of HSE06's gap. We have no test on such magnets, and in our tests on four magnetic dioxides of actinides HSE06 missed the measured gap by 0.3 eV on average.", "Coordinates of k are in the reciprocal axes of the conventional cell.", "The remaining notes are on the crystal's structure and ground state.", "A partly filled 5f shell has several states in r²SCAN, and a calculation can end in one that is up to 0.1 eV per atom above the lowest, with another gap and another ranking of the magnetic orders. An order of the 5f electrons can distort a crystal far more here than it really does: in our tests it strained a cubic one by 3.5%.", "The ground state's moments on uranium are the spins alone, without the orbital moments that spin–orbit coupling brings. The real moments on uranium, and their order, may be quite different, or they may vanish.", "r²SCAN puts the filled 5f levels of uranium too high and the empty ones too low, so the real gap may be much wider than r²SCAN's, as it was by 1.5 to 2 eV in our tests of three dioxides.", "With spin–orbit coupling a gap in r²SCAN+rVV10 is usually too narrow, so it needn't be nearer the real one than the gap without.", "r²SCAN+rVV10 can choose the wrong magnetic order, or give one to a crystal that really has none."], "structure": {"cell": {"a": 7.994, "b": 3.891, "c": 6.926, "beta": 106.53}, "sites": [["U", "2a", 0, 0.233, 0], ["O", "2a", 0.0005, 0.2396, 0.6414], ["I", "2a", 0.304, 0.2575, 0.4139], ["Br", "2a", 0.7311, 0.2618, 0.2272]], "relaxed_in": "r²SCAN+rVV10", "starting_structure": "a calculated one from the Alexandria database"}, "values": {"refractive_index_at_long_wavelengths": 2.37, "electronic_permittivity": 5.64, "refractive_index_at_589_nm": 2.82, "refractive_index_at_589_nm_by_polarisation": {"nearly perpendicular to the bc plane": 2.48, "at 3° from c": 2.78, "along b": 3.2}, "birefringence_at_long_wavelengths": 0.202, "birefringence_at_589_nm": 0.722, "abbe_number": null, "onset_of_direct_absorption_at_1_per_μm_eV": 1.83, "onset_above_band_gap_eV": 0.0, "onset_of_direct_absorption_at_10_per_μm_eV": 2.06, "direct_absorption_at_589_nm_per_μm": 15, "efficiency_of_an_ideal_solar_cell_0.5_μm_thick_by_direct_absorption_percent": 26.2}, "ground_state": {"method": "r²SCAN+rVV10", "program": "dft", "energy_above_hull_meV_per_atom": 0, "magnetic_order": "ferromagnetic", "kind_of_order_is_decided_in_this_method": false}, "notes_on_the_results": {"notes": ["Every transition is moved up by 1.35 eV, which makes the least direct gap 1.83 eV, as in HSE06. That is also its band gap.", "The transition across r²SCAN+rVV10's least direct gap, at the zone-boundary point k = (0.5, 0, 0), is weak: its Kane energy 2|p|²/m is 0.03 eV, as a mean over polarisations. No transition at that point up to 3.0 eV higher has a mean Kane energy of 1 eV.", "Some polarisation reaches 1 per μm at 1.83 eV, and at 1.95 eV all of them do, a spread of 0.12 eV. The first polarisation lies along b and the last nearly perpendicular to the bc plane, 90° apart.", "Up to 9 eV, the mean ε₂, smoothed by 0.1 eV, has peaks of 3.2 at 2.2 eV, 3.9 at 5.9 eV and 6.4 at 8.3 eV.", "Light of 589 nm lies above the direct gap, so the index there is the real part of a complex one, which we haven't tested and which can change fast with the wavelength. The mean index doesn't rise from 656 nm to 486, where it is 2.84 and 2.21, so it has no Abbe number.", "Sunlight (AM1.5G) offers 18.8 mA/cm² above the band gap of 1.83 eV, of which a film 500 nm thick on a mirror, with no reflection at its front, absorbs 18.5. With only the radiative loss of a perfect absorber with that gap, a film's efficiency would be 26.2%. That is as uncertain as the absorption near the edge.", "The shift exceeds the gap that it corrects, so the strength of the absorption near the edge is uncertain. Where that absorption is strong, the index is uncertain too, even at long wavelengths. In a magnet one shift for all transitions is crude, and those within an ion's own shell, which colour many such crystals, are missing. Local fields would lower the index and the absorption most for light polarised perpendicular to its layers. In our tests on four layered semiconductors, that index less the one within the layers was 0.2 to 0.6 too high, so a large birefringence may be half the real one, and a small one many times too small or of the wrong sign. With uranium, spin–orbit coupling could lower the edge by anything from almost nothing to about 1.2 eV, and no value from this spectrum is corrected for that. If p, d or f levels of uranium and I form a band edge, spin–orbit coupling mixes them, which can brighten a weak or forbidden transition, though not one that parity forbids, and can shrink the spread between polarisations. r²SCAN+rVV10 misplaces the f levels of uranium, so the transitions from or to them are unreliable.", "The remaining notes are on the crystal's structure and ground state.", "The crystal's relaxation began in space group R3m with 4 atoms in the primitive cell, and didn't keep that symmetry."]}, "run_times": {"this_property": ["HSE06 single point with band energies, 2 runs (8 atoms, 48 k-points, bands at 4 k-points, spin-polarised): 4.8 to 11 min each on 16 vCPUs.", "PBEsol+U single point, 2 runs (8 atoms, 12 k-points, spin-polarised): 19 s to 1.8 min each on 4 vCPUs (Intel Xeon).", "PBEsol+U search for the lowest filling of the orbitals (8 atoms, 12 k-points, spin-polarised, light settings): 3.8 min on 4 vCPUs (Intel Xeon).", "r²SCAN+rVV10 single point with independent-particle optics, 2 runs (8 atoms, 200 k-points, spin-polarised): 2.8 min (1 k-point for the optics, 35 empty bands) and 7.4 min (62 empty bands, k·p interpolation between the k-points) on 16 vCPUs.", "Together these used 7.3 vCPU-hours."]}}